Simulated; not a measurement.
{"guest": "O", "face": "CoSi(100)", "about": "O on the face and between the atoms under it. That bears on whether it gathers at the face of a growing film of CoSi, or is buried in it. The face was cut from the crystal with a = 4.42 Å, with Co and Si outermost. In r²SCAN+rVV10 a thinner clean slab has a lower magnetic state, which isn't used.", "coverage": "1 O atom in the cell, or 1.3 on each nm²", "method": "Plane-wave PAW DFT in VASP 6.6.1, with its usual datasets at 450 eV. rev-vdW-DF2 made the structures, from the proposals of the learned potential PET-MAD. RPBE, BEEF-vdW and r²SCAN+rVV10 are single points on those, with all lengths scaled to each one's own lattice. The face is an ideal one, in a small cell with no other defect, and energies are electronic unless they say otherwise. The slab is Co40Si40, 9.7 Å thick with its lowest 24 atoms held, in a cell of 0.78 nm² by 23.3 Å. Its k-mesh is 3×3 for structures and 4×4 shifted for energies, which are extrapolated from a Gaussian smearing of 0.2 eV, and have a dipole correction. The slab's runs have no spin, and each state was tested for a magnet from one start in rev-vdW-DF2. Against rev-vdW-DF2's, lengths are +0.9% in RPBE, +0.3% in BEEF-vdW, -0.9% in r²SCAN+rVV10. A depth is measured from the surface that a ball of radius 4 Å traces as it rolls over the film's nuclei. An atom is on the face where that is negative, shallow down to 2.15 Å, and deep from there to 4.3 Å.", "search": "PET-MAD relaxed 224 starts of the atom, on the face and under it, and found 34 minima that leave the other atoms on their sites. DFT relaxed the lowest few of each zone, and also started in up to three shallow holes where PET-MAD has no minimum. A zone's state is the lowest that ended there. Any structure in which whole planes of the film had slid was set aside, even if lower, since these values are for the unfaulted film. PET-MAD then tried 53 bands between near minima, and 48 pushes of the atom. A top is the highest saddle that DFT converged on the lowest route that was found between two states, and was followed down on both sides. A route may begin at any site on the face whose depth is less than −0.8 Å, since moves along the face are taken to be easier. A lower state or route may exist, and a hop this near the face needn't have the bulk's barrier.", "known_errors": ["Our check against measurements, mostly quoted ones, had only lone atoms in pure metals, with no halogen and only two on a lattice site. It added the interstitials' zero-point energies. For the deepest H's energy against the enthalpy of solution in the bulk, in 14 cases (H), rev-vdW-DF2 was off by a mean 0.11 eV (24% of their mean size), and by 21% in the changes between them, which met our mark. The first figure is 42% in RPBE, 52% in BEEF-vdW and 23% in r²SCAN+rVV10. For the face's state against the deepest, beside the enthalpy of segregation, in 15 cases (C, S, Si and H), rev-vdW-DF2 was off by a mean 0.29 eV (23% of their mean size), and by 56% in the changes between them, which missed our mark. The first figure is 25% in RPBE, 25% in BEEF-vdW and 30% in r²SCAN+rVV10. Those on a lattice site were off by 0.70 eV (50%) and 0.75 eV (79%), against measurements that we had marked beforehand as weak.", "For the barriers against measured ones, most of which are of diffusion in the bulk and were set beside the inner hop's, in 15 cases (C, H, N and O), rev-vdW-DF2 was off by a mean 0.24 eV (18% of their mean size), and by 34% in the changes between them, which missed our mark. The first figure is 17% in RPBE, 19% in BEEF-vdW and 19% in r²SCAN+rVV10.", "In random samples, the differences between a case's states and tops moved by a mean 0.01 eV (1% of their mean size) and at most 0.10 eV, in 174 cases, with two more k-points each way in rev-vdW-DF2. Lone atoms' formation energies then moved by a mean 0.01 eV (1% of their mean size) and at most 0.14 eV, in 171 cases. The Bader charges' grid wasn't tested.", "Our DFT code, a second code with its own datasets, differed on the energies between states and tops by a mean 0.02 eV (1% of their mean size) and at most 0.14 eV, in 122 cases, and in r²SCAN+rVV10 by a mean 0.02 eV (1% of their mean size) and at most 0.15 eV, in 122 cases. It didn't repeat the formation energies.", "On lattice sites, a larger slab moved those differences in rev-vdW-DF2 by a mean 0.11 eV (13% of their mean size) and at most 0.53 eV, in 18 cases, and the formation energies by a mean 0.09 eV (5% of their mean size) and at most 0.59 eV, in 20 cases.", "Between the atoms, a larger slab moved those differences in rev-vdW-DF2 by a mean 0.08 eV (4% of their mean size) and at most 0.37 eV, in 9 cases, and the formation energies by a mean 0.05 eV (4% of their mean size) and at most 0.20 eV, in 9 cases.", "With three times the starts, on the same potential, 1 of 119 states and 1 of 15 tops were new or over 0.05 eV lower."], "states": {"on the face": {"formation_energy_eV": {"from": "H2O less H2, in the gas", "rev-vdW-DF2": -0.49, "RPBE": -0.12, "BEEF-vdW": -0.33, "r²SCAN+rVV10": -0.49, "range": "0.37 eV, 103% of their mean size", "signs": "agree"}, "in_rev-vdW-DF2": {"depth_Å": -1.38, "height_over_the_clean_face's_outermost_atoms_Å": 1.01, "nearest_neighbours_Å": {"Si": [1.75, 1.84], "Co": [1.98]}, "bader_charge_e": -1.46, "largest_move_of_a_film_atom_Å": 0.32, "strain_energy_of_the_film_without_its_guests_on_the_structures_mesh_eV": 0.33, "wavenumbers_cm-1": "318 387 538", "it_and_its_neighbours_Å": "O 0.00 0.00 1.01; Si -0.44 1.39 0.04; Si 0.95 -0.79 -0.35; Co -1.38 -1.01 0.02"}}, "shallow": {"formation_energy_eV": {"from": "H2O less H2, in the gas", "rev-vdW-DF2": 2.19, "RPBE": 2.81, "BEEF-vdW": 2.57, "r²SCAN+rVV10": 2.45, "range": "0.62 eV, 25% of their mean size", "signs": "agree"}, "energy_over_that_on_the_face_eV": {"rev-vdW-DF2": 2.68, "RPBE": 2.93, "BEEF-vdW": 2.9, "r²SCAN+rVV10": 2.94, "range": "0.26 eV, 9% of their mean size", "signs": "agree"}, "in_rev-vdW-DF2": {"depth_Å": 0.89, "height_over_the_clean_face's_outermost_atoms_Å": -1.44, "nearest_neighbours_Å": {"Si": [1.78, 1.78], "Co": [1.9, 1.92]}, "bader_charge_e": -1.47, "largest_move_of_a_film_atom_Å": 0.6, "strain_energy_of_the_film_without_its_guests_on_the_structures_mesh_eV": 1.49, "wavenumbers_cm-1": "483 531 555", "it_and_its_neighbours_Å": "O 0.00 0.00 -1.44; Si 1.67 -0.02 -2.04; Si -0.58 1.02 -0.11; Co 0.15 -1.71 -0.62; Co -0.80 -0.13 -3.18"}}, "deep": {"formation_energy_eV": {"from": "H2O less H2, in the gas", "rev-vdW-DF2": 2.83, "RPBE": 3.43, "BEEF-vdW": 3.22, "r²SCAN+rVV10": 3.12, "range": "0.60 eV, 19% of their mean size", "signs": "agree"}, "energy_over_that_on_the_face_eV": {"rev-vdW-DF2": 3.32, "RPBE": 3.55, "BEEF-vdW": 3.56, "r²SCAN+rVV10": 3.62, "range": "0.30 eV, 9% of their mean size", "signs": "agree"}, "in_rev-vdW-DF2": {"depth_Å": 2.51, "height_over_the_clean_face's_outermost_atoms_Å": -2.92, "nearest_neighbours_Å": {"Si": [1.73, 1.74], "Co": [1.85, 1.9]}, "bader_charge_e": -1.5, "largest_move_of_a_film_atom_Å": 0.43, "strain_energy_of_the_film_without_its_guests_on_the_structures_mesh_eV": 1.78, "wavenumbers_cm-1": "504 604 614", "it_and_its_neighbours_Å": "O 0.00 0.00 -2.92; Si 1.17 -0.71 -1.85; Si -0.43 1.68 -2.91; Co -1.61 -0.92 -3.03; Co 0.94 0.15 -4.57"}}}, "barriers": {"rates": "By transition-state theory for one atom, at kT/h over the highest in free energy of the top and the two states, with no tunnelling or count of equivalent paths. Only that atom vibrates, harmonically and as in rev-vdW-DF2, with modes under 50 cm⁻¹ raised to that. At a top it has the two modes across its own motion.", "°C": [200, 300, 400], "from the face to the shallow state": {"route": "PET-MAD's route has 1 saddle. DFT tried the tops of 2 routes.", "inward": {"barrier_eV": {"rev-vdW-DF2": 3.03, "RPBE": 3.2, "BEEF-vdW": 3.21, "r²SCAN+rVV10": 3.32, "range": "0.29 eV, 9% of their mean size"}, "rev-vdW-DF2_zero_point_change_to_the_top_eV": 0.0, "rev-vdW-DF2_prefactor_at_300_°C_per_s": "4.9e+12", "log10_rate_constant_per_s": {"rev-vdW-DF2": [-19.6, -14.0, -10.0], "RPBE": [-21.4, -15.5, -11.3], "BEEF-vdW": [-21.6, -15.6, -11.4], "r²SCAN+rVV10": [-22.7, -16.5, -12.2], "range": [3.1, 2.5, 2.2]}}, "outward": {"barrier_eV": {"rev-vdW-DF2": 0.35, "RPBE": 0.27, "BEEF-vdW": 0.31, "r²SCAN+rVV10": 0.39, "range": "0.12 eV, 36% of their mean size"}, "rev-vdW-DF2_zero_point_change_to_the_top_eV": -0.02, "rev-vdW-DF2_prefactor_at_300_°C_per_s": "7.6e+12", "log10_rate_constant_per_s": {"rev-vdW-DF2": [9.3, 10.0, 10.4], "RPBE": [10.2, 10.7, 11.0], "BEEF-vdW": [9.8, 10.3, 10.7], "r²SCAN+rVV10": [8.9, 9.7, 10.2], "range": [1.3, 1.0, 0.8]}}, "top_in_rev-vdW-DF2": {"depth_Å": -0.07, "height_over_the_clean_face's_outermost_atoms_Å": -0.53, "nearest_neighbours_Å": {"Si": [1.66], "Co": [1.85, 1.89]}, "bader_charge_e": -1.4, "largest_move_of_a_film_atom_Å": 0.73, "strain_energy_of_the_film_without_its_guests_on_the_structures_mesh_eV": 2.35, "wavenumbers_cm-1": "517 742", "it_and_its_neighbours_Å": "O 0.00 0.00 -0.53; Si -1.02 1.29 -0.33; Co -0.13 -1.84 -0.38; Co 1.53 0.97 0.01"}, "minima_on_its_two_sides_in_rev-vdW-DF2": {"outer": {"is": "on the face", "depth_Å": -1.46, "eV_against_the_top_on_the_structures_mesh": -2.09}, "inner": {"is": "shallow", "depth_Å": 0.86, "eV_against_the_top_on_the_structures_mesh": -0.34}}}, "from the shallow state to the deep state": {"route": "PET-MAD's route has 1 saddle. DFT tried the tops of 3 routes.", "inward": {"barrier_eV": {"rev-vdW-DF2": 1.44, "RPBE": 1.37, "BEEF-vdW": 1.43, "r²SCAN+rVV10": 1.63, "range": "0.26 eV, 18% of their mean size"}, "rev-vdW-DF2_zero_point_change_to_the_top_eV": -0.03, "rev-vdW-DF2_prefactor_at_300_°C_per_s": "9.8e+12", "log10_rate_constant_per_s": {"rev-vdW-DF2": [-2.1, 0.6, 2.5], "RPBE": [-1.4, 1.2, 3.0], "BEEF-vdW": [-1.9, 0.7, 2.6], "r²SCAN+rVV10": [-4.0, -1.0, 1.1], "range": [2.6, 2.2, 1.9]}}, "outward": {"barrier_eV": {"rev-vdW-DF2": 0.8, "RPBE": 0.76, "BEEF-vdW": 0.78, "r²SCAN+rVV10": 0.95, "range": "0.19 eV, 23% of their mean size"}, "rev-vdW-DF2_zero_point_change_to_the_top_eV": -0.04, "rev-vdW-DF2_prefactor_at_300_°C_per_s": "1.1e+13", "log10_rate_constant_per_s": {"rev-vdW-DF2": [4.9, 6.4, 7.4], "RPBE": [5.3, 6.7, 7.7], "BEEF-vdW": [5.2, 6.6, 7.6], "r²SCAN+rVV10": [3.3, 5.1, 6.3], "range": [2.0, 1.6, 1.4]}}, "top_in_rev-vdW-DF2": {"depth_Å": 1.92, "height_over_the_clean_face's_outermost_atoms_Å": -2.28, "nearest_neighbours_Å": {"Si": [1.69, 1.87], "Co": [1.83]}, "bader_charge_e": -1.47, "largest_move_of_a_film_atom_Å": 0.66, "strain_energy_of_the_film_without_its_guests_on_the_structures_mesh_eV": 1.91, "wavenumbers_cm-1": "335 720", "it_and_its_neighbours_Å": "O 0.00 0.00 -2.28; Si 1.55 -0.46 -1.79; Co -1.44 -0.56 -3.27; Si -0.28 1.75 -2.85"}, "minima_on_its_two_sides_in_rev-vdW-DF2": {"outer": {"is": "shallow", "depth_Å": 0.91, "eV_against_the_top_on_the_structures_mesh": -1.41}, "inner": {"is": "deep", "depth_Å": 2.51, "eV_against_the_top_on_the_structures_mesh": -0.79}}}}, "doubts": ["Some of these results are doubtful; see the notes after them."], "notes_on_the_results": {"doubts": ["The clean slab may be a magnet, as its test with spin gave no usable energy.", "The top before the deep state may be too high, as another route couldn't be settled in DFT. Its proposed saddle didn't converge."]}, "run_times": ["rev-vdW-DF2 single points on a crystal at several volumes in VASP (8 atoms): 525 s on 16 vCPUs (AMD EPYC).", "RPBE single points on a crystal at several volumes in VASP (8 atoms): 93 s on 16 vCPUs (AMD EPYC).", "BEEF-vdW single points on a crystal at several volumes in VASP (8 atoms): 598 s on 16 vCPUs (AMD EPYC).", "r²SCAN+rVV10 single points on a crystal at several volumes in VASP (8 atoms): 354 s on 16 vCPUs (AMD EPYC).", "a search with the learned potential PET-MAD, 6 runs (80 to 81 atoms): 21 to 4,919 s each on 16 vCPUs (AMD EPYC, Intel Xeon).", "rev-vdW-DF2 relaxation of a slab in VASP, with the learned potential PET-MAD choosing the steps, 13 runs (80 to 81 atoms): 717 to 2,008 s each on 16 vCPUs (AMD EPYC, Intel Xeon).", "rev-vdW-DF2 single point on a slab in VASP, with Bader's charges by critic2, 8 runs (80 to 81 atoms): 655 to 1,039 s each on 16 vCPUs (AMD EPYC).", "RPBE, BEEF-vdW and r²SCAN+rVV10 single points on a slab in VASP, 6 runs (80 to 81 atoms): 2,099 to 6,976 s each on 16 vCPUs (AMD EPYC, Intel Xeon).", "rev-vdW-DF2 test for spin in VASP (80 atoms): 7,568 s on 16 vCPUs (AMD EPYC).", "rev-vdW-DF2 test for spin, force constants of a guest, and single point without it in VASP, 5 runs (81 atoms): 3,581 to 13,042 s each on 16 vCPUs (AMD EPYC).", "rev-vdW-DF2 search for a saddle in VASP, with the learned potential PET-MAD choosing the steps, 5 runs (81 atoms): 1,683 to 3,485 s each on 16 vCPUs (AMD EPYC, Intel Xeon).", "rev-vdW-DF2 relaxations from a saddle's two sides in VASP, with the learned potential PET-MAD choosing the steps, 2 runs (81 atoms): 2,752 to 4,659 s each on 16 vCPUs (AMD EPYC, Intel Xeon).", "rev-vdW-DF2 relaxation of a molecule, and its single points in four functionals, in VASP, 2 runs (2 to 3 atoms): 132 to 209 s each on 16 vCPUs (AMD EPYC)."]}